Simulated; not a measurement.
{"formula": "KCmMo2O8", "space_group": "I-4", "property": "relaxed structure and formation energy", "method": {"name": "r²SCAN", "program": "dft", "known_error": "On compounds of Pa to Cm in our tests, with or without rVV10, it missed over 50 measured formation enthalpies by 0.07 to 0.08 eV per atom and 147 volumes by 2.2% on average."}, "notes": ["DFT took every step of the relaxation. No distortion of lower symmetry was looked for, except any that an order of spins or orbitals brings, so the crystal may be unstable against one.", "The values with spin–orbit coupling rest on a further run, with no atom moved and the spins started along c. All the others leave it out. With Pa to Cm we haven't tested the coupling's effect on the formation energy against measurement, and it can differ much between functionals and between programs.", "The hull is built from a list of measured and predicted phases of these elements, in the same method. Most of those were relaxed by a learned potential and then loosely by DFT, which in a few left the potential's cell as it was.", "In our tests the cohesive energies of 22 transition metals missed by 0.4 eV per atom on average, and a compound carries its elements' errors in proportion.", "In our tests the cohesive energies of Th to Cm missed by up to 1 eV per atom.", "The density takes Cm's mass number as 247.", "A label such as Mo1 counts that element's sites, in the structure's order.", "The formation energy is relative to bcc K, antiferromagnetic distorted double hcp Cm, bcc Mo and O₂ molecules.", "Nearly all the compounds of Cm from which the hull is built are copies of like elements' compounds, so a missing competing phase is likelier than usual.", "Curium has no stable isotope, so this crystal is radioactive.", "Its gap is called direct or indirect in the zone of the magnetic cell, which is twice as large as the crystal's primitive cell and folds its bands.", "In a wide-gap oxide of Ti, V, Nb, Ta, Mo or W, the gap in r²SCAN is typically 0 to 15% below the measured edge of absorption, by our tests.", "With spin–orbit coupling a gap in r²SCAN is usually too narrow, so it needn't be nearer the real one than the gap without.", "r²SCAN can choose the wrong magnetic order, or give one to a crystal that really has none."], "values": {"formation_energy_eV_per_atom": -2.567, "energy_above_hull_meV_per_atom": 10, "cohesive_energy_eV_per_atom": 5.79, "band_gap_eV": 3.5, "gap_is_direct": false, "least_direct_gap_eV": 3.52, "density_g_per_cm3": 5.91, "volume_Å3_per_atom": 14.2, "magnetic_order": "antiferromagnetic", "kind_of_order_is_decided_in_this_method": true, "net_moment_μB_per_formula_unit": 0.0, "formation_energy_with_spin_orbit_eV_per_atom": -2.558, "band_gap_with_spin_orbit_eV": 2.98, "dimensions_of_bonding": 3, "is_polar": false, "nearest_neighbours_Å": {"Mo–O": 1.77, "Cm–O": 2.47, "K–O": 2.64}, "neighbours": {"K": "8 O (4 at 2.64 and 4 at 2.66 Å) [KO₈ triangular dodecahedron]", "Cm": "8 O (4 at 2.47 and 4 at 2.49 Å) [CmO₈ triangular dodecahedron]", "Mo1": "4 O at 1.78 Å [MoO₄ tetrahedron]", "Mo2": "4 O at 1.77 Å [MoO₄ tetrahedron, angles 105 to 119°]", "O1": "1 Mo at 1.78 Å, 1 Cm at 2.47 Å and 1 K at 2.66 Å", "O2": "1 Mo at 1.77 Å, 1 Cm at 2.49 Å and 1 K at 2.64 Å"}, "shortest_distances_of_other_pairs_Å": {"K–Mo": 3.8, "Cm–Mo": 3.8, "K–Cm": 3.99, "Mo–Mo": 3.99}, "lowest_mixture_of_other_formulas": [{"formula": "Cm2Mo3O12", "space_group": "C2/c", "share_of_atoms": 0.567, "formation_energy_eV_per_atom": -2.65, "structure_is_by_analogy": true}, {"formula": "K5CmMo4O16", "space_group": "P2/m", "share_of_atoms": 0.433, "formation_energy_eV_per_atom": -2.415, "structure_is_by_analogy": true}], "energy_above_that_mixture_meV_per_atom": -19}, "structure": {"cell": {"a": 5.37, "c": 11.821}, "sites": [["K", "2a", 0, 0, 0], ["Cm", "2c", 0, 0.5, 0.25], ["Mo", "2b", 0, 0, 0.5], ["Mo", "2d", 0, 0.5, 0.75], ["O", "8g", 0.1252, 0.2386, 0.4128], ["O", "8g", 0.1587, 0.7355, 0.8266]], "relaxed_in": "r²SCAN", "before_relaxation": {"source": "a guess, made by putting other elements into another crystal's structure, with its cell estimated from like compounds, by learned potentials and a fit to DFT's volumes", "space_group": "I-4", "cell": {"a": 5.366, "c": 11.849}, "sites": [["K", "2a", 0, 0, 0], ["Cm", "2c", 0, 0.5, 0.25], ["Mo", "2b", 0, 0, 0.5], ["Mo", "2d", 0, 0.5, 0.75], ["O", "8g", 0.1239, 0.2417, 0.4138], ["O", "8g", 0.1613, 0.7359, 0.826]]}}, "notes_on_the_results": {"notes": ["The lowest orders that were compared lie within 1 meV per magnetic atom of each other, so in this method the crystal would order only below about 10 K, if at all, unless other pairs of spins couple more strongly.", "Through its 8 O, Cm shares corners with 8 Mo. Through its 4 O, each Mo shares corners with 4 Cm. That count leaves out K.", "The crystal lies 10 meV per atom above another structure of this formula, one built by analogy with a form of KSmMo₂O₈, in space group Pbcn. That structure has a formation energy of −2.577 eV per atom and 16.0 Å³ per atom, and is listed with 48 atoms in its primitive cell. On its own mesh of k-points, that structure's gap is 3.4 eV in r²SCAN (a full calculation may find another magnetic order, and a gap that differs by about 1 eV).", "The relaxed crystal is itself among the listed phases, one built by analogy with a form of KSmMo₂O₈."]}, "run_times": {"relaxation_and_ground_state": ["r²SCAN single point, 7 runs (spin-polarised): from 19 s (12 atoms, 72 k-points, light settings) to 57 s (12 atoms, 245 k-points) on 4 vCPUs (Intel Xeon), summing to 3.5 min.", "r²SCAN single point, 4 runs (spin-polarised): from 15 s (24 atoms, 32 k-points, light settings) to 65 s (24 atoms, 128 k-points) on 16 vCPUs (Intel Xeon), summing to 2.5 min.", "r²SCAN relaxation (12 atoms, 75 k-points, spin-polarised, 6 steps): 48 s on 16 vCPUs (Intel Xeon).", "r²SCAN single point with band energies, 3 runs (24 atoms, spin-polarised): from 29 s (16 k-points, bands at 11 k-points) to 2.5 min (128 k-points, bands at 77 k-points) on 16 vCPUs (Intel Xeon), summing to 4.5 min.", "r²SCAN+SOC single point with band energies, 2 runs (24 atoms, 16 k-points): 3.1 min (bands at 11 k-points) and 27 min (with a search for the band edges over many further k-points) on 16 vCPUs (Intel Xeon).", "Together these used 10 vCPU-hours."]}}